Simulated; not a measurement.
{"formula": "CsOsF6", "space_group": "R-3", "property": "relaxed structure and formation energy", "method": {"name": "r²SCAN", "program": "dft", "known_error": "On oxides and halides in our tests, it missed measured formation enthalpies by 0.07 eV per atom and volumes by 1% on average. Its competing phases and elements may have used any of our builds. Put on one zero, their energies agreed within 0.13 meV per atom in nine of ten, but about one magnetic run in fifty ended in another state."}, "notes": ["The values with spin–orbit coupling rest on a further run, with no atom moved and the spins started along c. All the others leave it out.", "The hull is built from a list of measured and predicted phases of these elements, in the same method. Most of those were relaxed by a learned potential and then loosely by DFT, which in a few left the potential's cell as it was.", "In our tests the cohesive energies of 22 transition metals missed by 0.4 eV per atom on average, and a compound carries its elements' errors in proportion.", "The formation energy is relative to bcc Cs, hcp Os and F₂ molecules.", "Its gap is called direct or indirect in the zone of the magnetic cell, which is twice as large as the crystal's primitive cell and folds its bands.", "With spin–orbit coupling a gap in r²SCAN is usually too narrow, so it needn't be nearer the real one than the gap without.", "The magnetic orders were compared without spin–orbit coupling, which is strong on Os, and can change which is lowest.", "r²SCAN can choose the wrong magnetic order, or give one to a crystal that really has none."], "caution": "Some of these results are doubtful; see the notes after them.", "structure": {"cell": {"a": 7.851, "c": 8.005}, "sites": [["Cs", "3a", 0, 0, 0], ["Os", "3b", 0, 0, 0.5], ["F", "18f", 0.0495, 0.2148, 0.6387]], "relaxed_in": "r²SCAN", "before_relaxation": {"source": "a calculated one, made by putting other elements into a structure from the Materials Project or the Crystallography Open Database and relaxing it with the learned potential PET-OMat", "space_group": "R-3", "cell": {"a": 8.162, "c": 8.276}, "sites": [["Cs", "3a", 0, 0, 0], ["Os", "3b", 0, 0, 0.5], ["F", "18f", 0.0699, 0.2152, 0.6365]]}}, "values": {"formation_energy_eV_per_atom": -2.431, "energy_above_hull_meV_per_atom": 0, "cohesive_energy_eV_per_atom": 4.19, "band_gap_eV": 2.28, "gap_is_direct": true, "least_direct_gap_eV": 2.28, "density_g_per_cm3": 5.1, "volume_Å3_per_atom": 17.8, "magnetic_order": "antiferromagnetic", "kind_of_order_is_decided_in_this_method": true, "net_moment_μB_per_formula_unit": 0.0, "formation_energy_with_spin_orbit_eV_per_atom": -2.433, "band_gap_with_spin_orbit_eV": 1.83, "dimensions_of_bonding": 3, "is_polar": false, "nearest_neighbours_Å": {"Os–F": 1.89, "Cs–F": 3.11}, "neighbours": {"Cs": "12 F (6 at 3.11 and 6 at 3.27 Å) [distorted CsF₁₂ cuboctahedron]", "Os": "6 F at 1.89 Å [OsF₆ octahedron]", "F": "1 Os at 1.89 Å and 2 Cs at 3.11 and 3.27 Å"}, "lowest_mixture_of_other_formulas": [{"formula": "Cs2OsF6", "space_group": "P-3m1", "share_of_atoms": 0.562, "formation_energy_eV_per_atom": -2.537, "structure_is_by_analogy": true}, {"formula": "OsF6", "space_group": "Pnma", "share_of_atoms": 0.438, "formation_energy_eV_per_atom": -1.898}], "energy_above_that_mixture_meV_per_atom": -174}, "notes_on_the_results": {"notes": ["DFT reaches this structure both by itself and after a learned potential has taken the relaxation's first steps. No distortion of lower symmetry was looked for, except any that an order of spins or orbitals brings, so the crystal may be unstable against one.", "The lowest orders that were compared lie within 1 meV per magnetic atom of each other, so in this method the crystal would order only below about 10 K, if at all, unless other pairs of spins couple more strongly.", "Another structure of this formula, one built by analogy with a form of CsRuF₆, in space group R-3m, lies 5 meV per atom above the crystal, which counts as a tie, and its volume is about 5% larger.", "The relaxed crystal is itself among the listed phases, one built by analogy with a form of CsReF₆.", "Without a U, the gap in r²SCAN of a compound with moments on an open d shell can be several times too narrow."]}, "run_times": {"relaxation_and_ground_state": ["The learned potential PET-MAD, first guess at the structure, which DFT may not use (8 atoms): 16 s on 4 vCPUs (AMD EPYC).", "r²SCAN single point, 10 runs: from 6 s (8 atoms, 81 k-points, light settings) to 21 s (8 atoms, 324 k-points, spin-polarised) on 4 vCPUs, summing to 1.9 min.", "r²SCAN single point, 4 runs (spin-polarised): from 4 s (16 atoms, 162 k-points) to 10 s (32 atoms, 25 k-points, light settings) on 16 vCPUs, summing to 29 s.", "r²SCAN relaxation, 3 runs (8 atoms, spin-polarised): from 8 s (81 k-points, 7 steps) to 12 s (54 k-points, 5 steps) on 4 vCPUs, summing to 30 s.", "r²SCAN single point with band energies, 3 runs (16 atoms, spin-polarised): from 13 s (3×3×3 k-mesh, bands at 8 k-points) to 42 s (162 k-points, bands at 41 k-points) on 4 vCPUs (Intel Xeon), summing to 91 s.", "r²SCAN+SOC single point with band energies (16 atoms, 3×3×3 k-mesh, bands at 8 k-points): 31 s on 4 vCPUs (Intel Xeon 6975P-C).", "r²SCAN+SOC single point with band energies (16 atoms, 3×3×3 k-mesh, with a search for the band edges over many further k-points): 3 s on one H100 GPU.", "Together these used 26 vCPU-minutes and 3 s of an H100."]}}